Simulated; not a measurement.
{"formula": "CsNbF6", "space_group": "R-3", "property": "elastic stiffness", "method": {"name": "r²SCAN, from the stresses under strains of about 1% with the atoms relaxed, at 0 K", "program": "dft", "known_error": "In our tests of r²SCAN on semiconductors and insulators without moments, the bulk modulus was typically 6% from the measured one (167 crystals), and the shear modulus 4%, mostly too high (57)."}, "notes": ["The constants are the independent ones, in Voigt's notation, with x along a and y in the plane of a and b.", "The first three moduli are a polycrystal's, as Hill's means of Reuss's and Voigt's bounds, and they give the sound speeds and the Debye temperature. The hydrostatic bulk modulus is a single crystal's, in the limit of zero pressure. The minimum conductivity is Cahill's estimate of what vibrations alone would carry in the same solid fully disordered, at high temperature, and isn't the crystal's.", "An elastically stable crystal can still have unstable vibrations.", "The remaining notes are on the crystal's structure and ground state.", "The gap of a halide in r²SCAN is typically 25 to 35% too narrow, by our tests."], "caution": "Some of these results are doubtful; see the notes after them.", "values": {"bulk_modulus_GPa": 14.3, "shear_modulus_GPa": 7.0, "young_modulus_GPa": 18.0, "poisson_ratio": 0.29, "elastically_stable": true, "elastic_constants_GPa": {"C11": 31.5, "C12": 8.7, "C13": 4.2, "C33": 31.3, "C44": 3.0, "C14": -0.6, "C15": -0.9}, "density_g_per_cm3": 3.89, "hydrostatic_bulk_modulus_GPa": 14.3, "bulk_modulus_bounds_GPa": [14.3, 14.3], "shear_modulus_bounds_GPa": [5.3, 8.6], "universal_anisotropy_index": 3.1, "bulk_over_shear_modulus": 2.05, "young_moduli_along_x_y_z_GPa": [28.2, 28.2, 30.4], "linear_compressibilities_along_x_y_z_per_TPa": [22.2, 22.2, 26.0], "longitudinal_sound_speed_km_per_s": 2.46, "transverse_sound_speed_km_per_s": 1.34, "mean_sound_speed_km_per_s": 1.49, "debye_temperature_K": 169, "minimum_lattice_thermal_conductivity_W_per_m_K": 0.41}, "structure": {"cell": {"a": 7.869, "c": 8.106}, "sites": [["Cs", "3a", 0, 0, 0], ["Nb", "3b", 0, 0, 0.5], ["F", "18f", 0.0502, 0.2162, 0.6381]], "relaxed_in": "r²SCAN", "starting_structure": "a measured one from the Crystallography Open Database"}, "ground_state": {"method": "r²SCAN", "program": "dft", "energy_above_hull_meV_per_atom": 0, "magnetic_order": "none"}, "notes_on_the_results": {"notes": ["The crystal is so anisotropic that its polycrystal's shear modulus, and what follows from that, is only a rough guide."]}, "run_times": {"this_property": ["r²SCAN relaxation in a fixed cell for the elastic constants, 4 runs (8 atoms, 128 k-points): from 8 s (3 steps) to 13 s (5 steps) on 16 vCPUs (AMD EPYC), summing to 39 s.", "r²SCAN relaxation in a fixed cell for the elastic constants (8 atoms, 128 k-points, 1 step): 6 s on 4 vCPUs (AMD EPYC).", "Together these used 11 vCPU-minutes."]}}